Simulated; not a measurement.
{"formula": "Cd2SnSiP4", "space_group": "I-4", "property": "large polarons", "method": {"name": "r²SCAN, by Fröhlich's model and Feynman's solution of it, from the band masses, the Born charges and the vibrations at Γ", "program": "dft", "known_error": "In our tests on six simple semiconductors and halides, the electrons' coupling lay within 20% of the value that follows from measurements in five (listed by Devreese, arXiv:cond-mat/0004497) and was half of it in CuCl (whose measured phonon we took from memory), and holes, edges of d or f bands and compounds of Pb, Bi or Po weren't tested."}, "notes": ["Spin–orbit coupling is left out. Where an edge is made of the levels of Sn, other than s levels, it can change that carrier's mass severalfold, and the other values change with the mass.", "Masses are in electron masses, at the polar phonons' energy from each band edge, and α is the Fröhlich coupling. The model leaves out short-range forces, which can trap a carrier whatever its α.", "Here k is in the reciprocal vectors of the cell that is given.", "The remaining notes are on the crystal's structure and ground state.", "The gap in r²SCAN is typically 20 to 30% too narrow, by our tests."], "values": {"electron_frohlich_coupling": 0.156, "electron_polaron_binding_meV": 6.0, "electron_polaron_mass_m_e": 0.15, "hole_frohlich_coupling": 0.333, "hole_polaron_binding_meV": 13, "hole_polaron_mass_m_e": null, "mean_longitudinal_polar_phonon_meV": 38}, "structure": {"cell": {"a": 5.81, "c": 11.054}, "sites": [["Cd", "2a", 0, 0, 0], ["Cd", "2c", 0, 0.5, 0.25], ["Sn", "2b", 0, 0, 0.5], ["Si", "2d", 0, 0.5, 0.75], ["P", "8g", 0.2231, 0.2709, 0.6338]], "relaxed_in": "r²SCAN", "starting_structure": "a calculated one, made by putting other elements into a structure from the Materials Project or the Crystallography Open Database and relaxing it with the learned potential PET-OMat"}, "ground_state": {"method": "r²SCAN", "program": "dft", "energy_above_hull_meV_per_atom": 4, "magnetic_order": "none"}, "notes_on_the_results": {"notes": ["ε∞ is 10.09 and ε₀ is 12.9, and 1/ε∞ − 1/ε₀, as a mean over directions, is 0.0214. The longitudinal polar modes that screen most lie between 25 and 58 meV.", "Electrons, at Γ: the conductivity mass is 0.15, and α uses ⟨√m⟩² = 0.14. Summed over the polar modes, α is 0.16, and with a mean phonon of 38 meV the length √(ħ/2mω) is 26.2 Å. The polaron is bound by 6.0 meV, and its mass is 0.15. Another valley at the zone-boundary point k = (0.5, 0.5, 0), 0.11 eV further from the gap, is left out.", "Holes, at Γ: the conductivity mass is 0.55, and α uses ⟨√m⟩² = 0.65. Summed over the polar modes, α is 0.33, and with a mean phonon of 38 meV the length √(ħ/2mω) is 12.4 Å. The polaron is bound by 12.8 meV, and its mass is 0.58. By direction and band, the masses run from about 0.14 to 1.8 or more, so one mass stands for them only roughly. The conductivity mass and the polaron's mass are unsure, since they depend on how the band is interpolated and averaged between the calculated directions. So the polaron's mass counts as no value.", "Each band within 0.12 eV of an edge is calculated out to 0.4 Å⁻¹ from it, and interpolated smoothly between the calculated directions. The conductivity mass is from the carriers' mean squared speed in those bands, by Boltzmann's weights. Their kT is set to two fifths of the phonons' energy, so that a parabolic band's current would be carried at that energy.", "For the coupling and the range of masses, a band is taken as a parabola in each direction, which understates α and the polaron's mass where it flattens further out. Where it doesn't reach the phonons' energy, the parabola is fitted where it comes nearest to that, and is rough. In the coupling, a split-off band counts by its Boltzmann factor at 300 K, or is left out if it's over 0.04 eV away and flat in some direction. A polaron's mass is the conductivity mass times the factor that Feynman's whole solution gives for the ellipsoid that best fits its band."]}, "run_times": {"this_property": ["r²SCAN DFPT Γ-point phonons, permittivity and Born charges with their ground state (8 atoms, 75 k-points, 7×7×7 k-mesh for the density and further k-points of its own for the field's response): 45 s on 16 vCPUs (AMD EPYC).", "r²SCAN single point with band energies, 6 runs (8 atoms, 4×4×4 k-mesh): from 6 s (bands at 5 k-points) to 50 s (bands at 169 k-points) on 4 vCPUs, summing to 92 s.", "Together these used 18 vCPU-minutes."]}}